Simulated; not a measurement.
{"formula": "YIr2Si4", "space_group": "Pnma", "property": "optical response and colour of a metal", "method": {"name": "r²SCAN", "program": "dft", "known_error": "In our tests on 21 metals, its reflectance near 633 nm missed the measured one by 4 percentage points in the median, but by 19 to 28 in copper, TiN and AuAl₂, and in an earlier test by 38 in VN."}, "notes": ["The spectrum is that of independent particles, without local fields or spin–orbit coupling. The free electrons' damping isn't calculated, but taken as 0.1 eV. The transitions between bands are smeared by 0.1 eV, and their lifetimes, which would smooth peaks and dips, are left out.", "A reflectance is a flat surface's at normal incidence, and the colour is that of its mirror reflection in daylight. They and ε are means over polarisations. The film is free-standing and has that mean ε, and the sunlight is AM1.5G. The sphere is far smaller than the wavelength, and a value for a range is a mean over photon energy. The dip is the lowest clear local minimum from 390 to 750 nm, and its place is only rough.", "The lowest plasmon is taken as the first energy at which ε₁ rises through zero with an ε₂ under 2, or under 5 if that zero is sharp. The strongest peak of energy loss can lie far higher. Over 8 eV ε₁ often grazes zero, so the plasmon can be many eV wide, and another zero could have counted. Its energy hasn't been tested against measurement."], "values": {"unscreened_plasma_energy_of_free_electrons_eV": 3.3, "least_unscreened_plasma_energy_over_polarisations_eV": 1.78, "polarisation_of_plasmon_and_onset": "along b", "lowest_plasmon_eV": 20.33, "interband_onset_eV": null, "reflectance_percent": {"450 nm": 43, "550 nm": 42, "633 nm": 41, "650 nm": 41}, "permittivity_at_633_nm": {"ε1": 11, "ε2": 13}, "dip_in_reflectance": {"wavelength_nm": 740, "reflectance_percent": 39}, "interband_ε2": {"0.5 eV": 36, "0.75 eV": 24, "1 eV": 17, "1.25 eV": 15, "1.5 eV": 12, "2 eV": 13, "3 eV": 15, "5 eV": 11}, "colour_CIELAB": {"L*": 71, "a*": -1, "b*": -1, "C*": 1}, "sunlight_absorbed_by_an_opaque_piece_percent": 53, "daylight_through_a_10_nm_film_percent": 30, "width_of_hyperbolic_range_eV": 0.0, "absorption_of_a_small_sphere_in_water_um2_per_um3": {"400 to 700 nm": 9.7, "700 to 1350 nm": 7.0}, "mean_interband_ε2_from_800_to_2500_nm": 20}, "structure": {"cell": {"a": 16.529, "b": 4.105, "c": 6.462}, "sites": [["Y", "4c", 0.141, 0.25, 0.0032], ["Ir", "4c", 0.2125, 0.25, 0.4799], ["Ir", "4c", 0.4669, 0.25, 0.2481], ["Si", "4c", 0.0649, 0.25, 0.5367], ["Si", "4c", 0.3052, 0.25, 0.7766], ["Si", "4c", 0.319, 0.25, 0.1851], ["Si", "4c", 0.4675, 0.25, 0.6339]], "relaxed_in": "r²SCAN", "starting_structure": "a calculated one from the Alexandria database"}, "ground_state": {"method": "r²SCAN", "program": "dft", "energy_above_hull_meV_per_atom": 74, "magnetic_order": "none"}, "notes_on_the_results": {"notes": ["The free electrons' plasma energy is 3.30 eV (1.8 along a, 4.9 along b and 2.3 along c). The plasmon is given for light polarised along b, where the crystal conducts best. That polarisation's ε₁ first rises through zero at 1.35 eV, but with an ε₂ of 8.8 that is too damped to count as a plasmon. The lowest zero that is sharp, or has little loss, is the plasmon at 20.33 eV.", "Up to 8 eV, the mean ε₂ of the transitions between bands has a local peak of 17 at 3.4 eV. For light polarised along b, the ε₂ of the transitions between bands is already over 1 at 0.3 eV, the lowest energy that is looked at, so no onset is given. A clear window, in which it stays under 1 just above the plasmon, is looked for only where the plasmon lies under 5 eV.", "At 633 nm, depending on the polarisation, it reflects 43% along a, 41% along b and 40% along c, a contrast of 3 points.", "Between 0.5 and 5 eV, a small sphere of it in water absorbs with its most prominent peak at 1.34 eV, where its cross-section for each volume is 8.5 μm² per μm³ and ε is −0.31 + 8.9i for the polarisation that absorbs most. By 5 eV that cross-section has risen further, to 39. The sphere's plasmon needs ε₁ near −3.5 and a small ε₂.", "From 0.41 eV to 1.35 eV, ε₁ is negative for one polarisation and positive for another, and that is the widest of several such stretches. But to count as hyperbolic it has to be larger in size than ε₂ in both, and no such range is 0.05 eV wide. Within that stretch it comes nearest at 0.76 eV, where ε is 15 + 23i along a, −38 + 24i along b and 1.8 + 31i along c."]}, "run_times": {"this_property": ["r²SCAN single point with independent-particle optics (28 atoms, 140 k-points, 70-point k-mesh for the optics, 316 bands, k·p interpolation between the k-points): 47 s on 16 vCPUs (AMD EPYC)."]}}